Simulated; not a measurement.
{"formula": "LaAuOTe", "space_group": "Cmme", "property": "Mössbauer parameters", "of": {"nucleus": "197Au"}, "method": {"name": "r²SCAN", "program": "dft", "known_error": "Those of linear gold(I) were 11 to 38% too small, and those of square-planar gold(III) up to 1.9 mm/s off, most of all where the measured one is near zero."}, "notes": ["Spin–orbit coupling is left out, which can move the gradients at and beside Au and Te. In our tests it moved some heavy elements' by next to nothing, and Bi's in Bi₂Se₃ by over half.", "The remaining notes are on the crystal's structure and ground state.", "With spin–orbit coupling a gap in r²SCAN is usually too narrow, so it needn't be nearer the real one than the gap without."], "caution": "The crystal's structure or ground state is in some doubt; see the notes after the results.", "values": {"sites": {"Au": {"isomer_shift_mm_per_s": null, "quadrupole_splitting_mm_per_s": -3.03, "Vzz_1e21_V_per_m2": -28.0, "asymmetry": 0.37, "Vzz_axis": "towards a neighbouring Te"}}}, "structure": {"cell": {"a": 5.969, "b": 6.018, "c": 10.331}, "sites": [["La", "4g", 0, 0.25, 0.3872], ["Au", "4e", 0.25, 0.25, 0], ["O", "4b", 0.25, 0, 0.5], ["Te", "4g", 0, 0.25, 0.7881]], "relaxed_in": "r²SCAN", "starting_structure": "a calculated one from the Open Quantum Materials Database"}, "ground_state": {"method": "r²SCAN", "program": "dft", "energy_above_hull_meV_per_atom": 51, "magnetic_order": "none"}, "notes_on_the_results": {"notes": ["The parameters are for atoms at rest. Velocities are for the γ ray of 77.3 keV. The splitting has the sign of eQVzz, for the ground level's tabulated quadrupole moment Q of +547 mb (Stone, IAEA, INDC(NDS)-0833, 2021).", "At Au the isomer shift comes out as +0.32 mm/s.", "By Löwdin's projections in the DFT code, Au's d orbitals hold 9.78 electrons, and dxy + dx²−y² − (dxz + dyz)/2 − dz² is +0.12, with z along the axis of Vzz. These counts move charge from anions to cations, so they compare only between sites with like neighbours, and to about 0.03 electron. A positive imbalance makes Vzz more positive, but uneven p orbitals, which aren't counted, often outweigh it.", "The isomer shift is against a source in Pt, from the density at the nucleus by a straight line that is fitted to the measured shifts of 12 sites. It misses those by nearly a fifth of their range, so the shift isn't given as a value.", "The remaining notes are on the crystal's structure and ground state.", "The crystal's relaxation began in space group Pba2 with 16 atoms in the primitive cell, and ended within 0.03 Å of the higher symmetry of space group Cmme.", "Without spin–orbit coupling, a narrow gap in r²SCAN of a compound of Sb, Te, Hg or Tl can be too wide as well as too narrow."]}, "run_times": {"this_property": ["r²SCAN single point with electric field gradients (8 atoms, 196 k-points): 38 s on 4 vCPUs (Intel Xeon).", "r²SCAN single point (8 atoms, 196 k-points): 30 s on 4 vCPUs (Intel Xeon).", "Together these used 4.5 vCPU-minutes."]}}